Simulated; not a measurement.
{"formula": "UHICl", "space_group": "R3m", "property": "band gap", "method": {"name": "HSE06, without phonons or spin–orbit coupling", "program": "dft", "known_error": "We have no test on such magnets, and in our tests on four magnetic dioxides of actinides HSE06 missed the measured gap by 0.3 eV on average."}, "notes": ["Whether the gap is direct is judged in the zone of the magnetic cell, which is 4 times as large as the crystal's primitive cell and folds its bands.", "Spin–orbit coupling, which is left out, splits a partly filled f shell, and may change this gap markedly.", "The remaining notes are on the crystal's structure and ground state.", "A partly filled 5f shell has several states in r²SCAN, and a calculation can end in one that is up to 0.1 eV per atom above the lowest, with another gap and another ranking of the magnetic orders.", "The ground state's moments on uranium are the spins alone, without the orbital moments that spin–orbit coupling brings. The real moments on uranium, and their order, may be quite different, or they may vanish.", "r²SCAN puts the filled 5f levels of uranium too high and the empty ones too low, so the real gap may be much wider than r²SCAN's, as it was by 1.5 to 2 eV in our tests of three dioxides.", "r²SCAN+rVV10 can choose the wrong magnetic order, or give one to a crystal that really has none."], "values": {"band_gap_eV": 2.3, "gap_type": "direct", "least_direct_gap_eV": 2.3, "band_gap_with_spin_orbit_eV": null}, "structure": {"cell": {"a": 4.012, "c": 21.362}, "sites": [["U", "3a", 0, 0, 0], ["H", "3a", 0, 0, 0.3361], ["I", "3a", 0, 0, 0.7702], ["Cl", "3a", 0, 0, 0.5856]], "relaxed_in": "r²SCAN+rVV10", "starting_structure": "a calculated one from the Alexandria database"}, "ground_state": {"method": "r²SCAN+rVV10", "program": "dft", "energy_above_hull_meV_per_atom": 15, "band_gap_eV": 1.07, "band_gap_with_spin_orbit_eV": 0.93, "magnetic_order": "antiferromagnetic"}, "notes_on_the_results": {"notes": ["HSE06 with spin–orbit coupling isn't set up here for magnets. The change that the coupling makes in r²SCAN+rVV10 would leave a gap of 2.16 eV, but what it does to this partly filled shell there needn't hold in HSE06."]}, "run_times": {"this_property": ["HSE06 single point with band energies, 2 runs (16 atoms, 3×3×3 k-mesh, bands at 7 k-points, spin-polarised): 22 to 80 min each on 16 vCPUs (Intel Xeon).", "PBEsol+U single point, 2 runs (16 atoms, 6 k-points, spin-polarised): 34 s to 6.0 min each on 4 vCPUs (Intel Xeon).", "PBEsol+U search for the lowest filling of the orbitals (16 atoms, 6 k-points, spin-polarised, light settings): 3.1 min on 4 vCPUs (Intel Xeon).", "Together these used 28 vCPU-hours."]}}